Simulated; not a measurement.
{"formula": "La2CuHfS5", "space_group": "Cmc2_1", "property": "orbital make-up of the electronic states", "method": {"name": "r²SCAN, with Löwdin's projections of the states", "program": "our DFT code", "known_error": "In our tests on 61 crystals, our DFT code and VASP agreed within 0.05 eV on a centre and 1 point on a share nine times in ten, but another choice of orbitals often changes a share by 10 to 60% of itself, and typically moves a centre by 0.1 eV, or by 0.3 for an early metal's d and 0.7 for a metal's p."}, "notes": ["Our DFT code projects the states on free atoms' orbitals, made orthogonal by Löwdin's method, and our own script averages over energy, so counts and shares are approximate.", "A shell's centre is the mean energy of the middle 80% of its filled states, over all its element's atoms, and its marks are the means around their 10% and 90% points. Its count includes its share of the bonds, so a formally empty shell has one too.", "Energies are from the Fermi level, and states are counted down to −12 eV, or −17 for La 5d, Hf 5d and S 3p. A shell may have gaps between its marks, so its centre is a mean and needn't be a level. Weight in a distant band can pull a mark far out, and the centre too.", "Densities of states are of both spins, and are converged to about 5%, except beside narrow peaks and in dips. Those at the Fermi level are averaged over about 0.1 eV, so beside a steep edge they take in its tail.", "The rest of the states lies in shells that aren't named, such as most elements' outer s, or in no orbital, as between the atoms. Most metals' empty p shells aren't projected on, so their neighbours' counts and shares take in part of that weight.", "The d shell of La is wide enough to take in part of the neighbours' states, so its weight in the filled states and at the Fermi level can be too high.", "The f shell of La is empty in the free atom, so its count is mixed in from other states, and its weight in the filled states and at the Fermi level depends much on the projection.", "These states are calculated without spin–orbit coupling, which would split Hf 5d."], "structure": {"cell": {"a": 3.875, "b": 16.635, "c": 11.738}, "sites": [["La", "4a", 0, 0.117, 0], ["La", "4a", 0, 0.1244, 0.3737], ["Cu", "4a", 0, 0.4384, 0.2576], ["Hf", "4a", 0, 0.1884, 0.6791], ["S", "4a", 0, 0.042, 0.6573], ["S", "4a", 0, 0.2964, 0.0301], ["S", "4a", 0, 0.3064, 0.3293], ["S", "4a", 0, 0.3464, 0.6845], ["S", "4a", 0, 0.4971, 0.9274]], "relaxed_in": "r²SCAN", "starting_structure": "a calculated one from the Alexandria database"}, "values": {"filled_shells": {"La 5d": {"electrons_per_atom": 1.8, "centre_eV": null, "lower_mark_eV": null, "upper_mark_eV": -1.8}, "La 4f": {"electrons_per_atom": 0.2, "centre_eV": -3.26, "lower_mark_eV": -5.3, "upper_mark_eV": -0.4}, "Cu 3d": {"electrons_per_atom": 9.7, "centre_eV": -3.57, "lower_mark_eV": -5.4, "upper_mark_eV": -2.2}, "Hf 5d": {"electrons_per_atom": 2.8, "centre_eV": null, "lower_mark_eV": null, "upper_mark_eV": -1.0}, "S 3p": {"electrons_per_atom": 4.6, "centre_eV": -4.74, "lower_mark_eV": -6.4, "upper_mark_eV": -2.7}}, "states_at_the_fermi_level_per_eV_per_atom": 0.18, "mean_states_per_eV_per_atom_in_ranges_from_the_fermi_level": {"−1.5 to 0 eV": 0.075, "−0.3 to 0 eV": 0.12, "0 to 0.3 eV": 0.22, "0 to 1.5 eV": 1.26}, "shares_at_the_fermi_level_percent": {"La 5d": 44, "Hf 5d": 23, "La 4f": 15, "S 3p": 10, "Cu 3d": 1, "the rest": 7}, "states_at_the_fermi_level_per_eV_per_atom_of_its_element": {"La 5d": 0.36, "La 4f": 0.12, "Cu 3d": 0.016, "Hf 5d": 0.37, "S 3p": 0.033}}, "ground_state": {"method": "r²SCAN", "program": "our DFT code", "energy_above_hull_meV_per_atom": 76, "magnetic_order": "none"}, "notes_on_the_results": {"notes": ["Part of La 5d lies far down, among the s bands, which pull its lower mark down to −13.0 eV, and can pull its centre too, which comes out at −5.38 eV, so neither is given as a value.", "Part of Hf 5d lies far down, among the s bands, which pull its lower mark down to −11.9 eV, and can pull its centre too, which comes out at −5.01 eV, so neither is given as a value.", "Within 1.5 eV of the Fermi level the density of states, per eV and atom and averaged over about 0.1 eV, is highest (6.01) at the upper end of that range. Unaveraged, it is under 0.002, as in a gap or a very light band, from about −1.44 to −1.19 eV."]}, "run_times": {"this_property": ["Our DFT code, r²SCAN single point with density of states (18 atoms, 300 k-points, 1,734-point k-mesh for the density of states): 5.2 min on 16 vCPUs (Intel Xeon)."]}}